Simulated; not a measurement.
{"formula": "La6Ru3Ag", "space_group": "P2_1/m", "property": "Bader charges", "method": {"name": "r²SCAN, with Bader's analysis of the density", "program": "our DFT code", "known_error": "In our tests on over 100 crystals, our DFT code's and VASP's mean charges of an element differed by 0.01 e in the median, and by about 0.3 e at most, in perchlorates, where our DFT code's match a calculation with all the electrons."}, "notes": ["Sites are numbered by element in the order of the structure's list, and are given only where an element's atoms differ by 0.05 e or more.", "A Bader charge is not an oxidation state: in a salt it's usually smaller, and in an alloy it also counts how the atoms share the space.", "Our own script averages the atoms' charges, and gives any maximum of the density on a bond between two like atoms of a non-metal or metalloid to those atoms.", "Electrons between the atoms, as in an electride, count as an atom's unless the density has a maximum there."], "structure": {"cell": {"a": 12.098, "b": 4.236, "c": 12.08, "beta": 109.35}, "sites": [["La", "2e", 0.047, 0.25, 0.401], ["La", "2e", 0.1085, 0.25, 0.945], ["La", "2e", 0.3694, 0.25, 0.5462], ["La", "2e", 0.5688, 0.25, 0.9112], ["La", "2e", 0.7354, 0.25, 0.2377], ["La", "2e", 0.7934, 0.25, 0.7405], ["Ru", "2e", 0.0367, 0.25, 0.1758], ["Ru", "2e", 0.3417, 0.25, 0.9041], ["Ru", "2e", 0.7899, 0.25, 0.4913], ["Ag", "2e", 0.4312, 0.25, 0.2972]], "relaxed_in": "r²SCAN", "starting_structure": "a calculated one from the Alexandria database"}, "values": {"mean_charges_e": {"La": 1.1, "Ru": -1.79, "Ag": -1.22}, "charges_of_unlike_sites_e": {"La1": 1.0, "La2": 1.13, "La3": 1.17, "La4": 1.14, "La5": 1.04, "La6": 1.12, "Ru1": -1.8, "Ru2": -1.76, "Ru3": -1.82}, "mean_basin_volumes_Å3": {"La": 26.8, "Ru": 31.8, "Ag": 35.5}}, "ground_state": {"method": "r²SCAN", "program": "our DFT code", "energy_above_hull_meV_per_atom": 41, "magnetic_order": "none"}, "run_times": {"this_property": ["Our DFT code, r²SCAN single point with Bader charges (20 atoms, 144 k-points): 59 s on 16 vCPUs (Intel Xeon)."]}}